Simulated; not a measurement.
{"formula": "Sc5Ni2Pt", "space_group": "I4/mcm", "property": "plasma frequency and Fermi velocity", "method": {"name": "r²SCAN", "program": "The DFT code and BoltzTraP2 26.3.1", "known_error": "In our tests on 28 metals, its plasma frequencies missed the measured ones by 13% in the median and were mostly too high, most of all in the magnets Fe and FeSn, at 1.7 and 2.6 times the measured."}, "notes": ["BoltzTraP2 interpolated the bands from 452 irreducible k-points. The sums over the Fermi surface are at 300 K, without spin–orbit coupling. The plasma frequency is Drude's, unscreened. All electrons are taken to have one mean free path λ, which isn't calculated. Correlations that make electrons heavier are left out."], "values": {"plasma_frequency_eV": 2.07, "rms_fermi_velocity_1e5_m_per_s": 1.7, "resistivity_times_mean_free_path_1e-16_ohm_m2": 21.3, "lowest_plasma_frequency_eV": 1.75, "highest_plasma_frequency_eV": 2.21, "resistivity_times_mean_free_path_along_best_axis_1e-16_ohm_m2": 19.0, "resistivity_times_mean_free_path_along_worst_axis_1e-16_ohm_m2": 27.9}, "structure": {"cell": {"a": 6.59, "c": 13.787}, "sites": [["Sc", "4c", 0, 0, 0], ["Sc", "16l", 0.1738, 0.6738, 0.1456], ["Ni", "8h", 0.3754, 0.8754, 0], ["Pt", "4a", 0, 0, 0.25]], "relaxed_in": "r²SCAN", "starting_structure": "a calculated one from the Alexandria database"}, "ground_state": {"method": "r²SCAN", "program": "dft", "energy_above_hull_meV_per_atom": 20, "magnetic_order": "none"}, "notes_on_the_results": {"notes": ["The plasma frequency is 2.21 eV in the ab plane and 1.75 along c, with a root mean square of 2.07. On their own k-mesh, these sums have 1.06 states per eV and atom at the Fermi level.", "The resistivity times λ is 19.0 × 10⁻¹⁶ Ω m² in the ab plane and 27.9 along c, with a harmonic mean of 21.3."]}, "run_times": {"this_property": ["r²SCAN single point with band energies, 7 runs (16 atoms, 147 k-points): from 9 s (bands at 30 k-points) to 39 s (bands at 452 k-points) on 16 vCPUs, summing to 3.1 min.", "BoltzTraP2, band interpolation and Boltzmann transport, 4 runs (16 atoms, 10 bands): from 4 s (30 irreducible k-points) to 5 s (452 irreducible k-points) on 4 vCPUs (AMD EPYC), summing to 17 s.", "Together these used 51 vCPU-minutes."]}}